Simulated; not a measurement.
{"formula": "ScPt2Ga2", "space_group": "P2_1/m", "property": "electric field gradients and quadrupole couplings", "method": {"name": "r²SCAN", "program": "dft", "known_error": "These runs use's own PAW data, which differ from the ground state's."}, "notes": ["The gradients are for atoms at rest. Vzz is the tensor's principal value of largest size. A coupling is the size of eQVzz/h, for the isotope's tabulated quadrupole moment Q (Stone, IAEA, INDC(NDS)-0833, 2021). A site's number counts its element's sites in the structure's order.", "Spin–orbit coupling is left out, which can move the gradients at and beside Pt. In our tests it moved some heavy elements' by next to nothing, and Bi's in Bi₂Se₃ by over half."], "caution": "Some of these results are doubtful; see the notes after them.", "structure": {"cell": {"a": 4.887, "b": 4.416, "c": 8.293, "beta": 103.57}, "sites": [["Sc", "2e", 0.1372, 0.25, 0.2805], ["Pt", "2e", 0.1106, 0.25, 0.9098], ["Pt", "2e", 0.6789, 0.25, 0.5032], ["Ga", "2e", 0.2322, 0.25, 0.6348], ["Ga", "2e", 0.6335, 0.25, 0.9585]], "relaxed_in": "r²SCAN", "starting_structure": "a calculated one from the Alexandria database"}, "values": {"sites": {"Sc": {"Vzz_1e21_V_per_m2": 5.94, "asymmetry": 0.04, "isotope": "45Sc", "quadrupole_coupling_size_MHz": 31.6, "highest_NQR_line_MHz": 6.77}, "Pt1": {"Vzz_1e21_V_per_m2": -6.2, "asymmetry": 0.55, "Vzz_axis": "along a (towards a neighbouring Ga)"}, "Pt2": {"Vzz_1e21_V_per_m2": 21.6, "asymmetry": 0.77, "Vzz_axis": "at 69° to its shortest bond (to Ga)"}, "Ga1": {"Vzz_1e21_V_per_m2": 8.11, "asymmetry": 0.99, "isotope": "69Ga", "quadrupole_coupling_size_MHz": 33.5, "highest_NQR_line_MHz": 19.3}, "Ga2": {"Vzz_1e21_V_per_m2": -13.6, "asymmetry": 0.8, "isotope": "69Ga", "quadrupole_coupling_size_MHz": 56.1, "highest_NQR_line_MHz": 30.9}}}, "ground_state": {"method": "r²SCAN", "program": "dft", "energy_above_hull_meV_per_atom": 80, "magnetic_order": "none"}, "notes_on_the_results": {"notes": ["By Löwdin's projections in the DFT code, Pt1's d orbitals hold 8.98 electrons, and dxy + dx²−y² − (dxz + dyz)/2 − dz² is +0.10, with z along the axis of Vzz; Pt2's d orbitals hold 9.03 electrons, and dxy + dx²−y² − (dxz + dyz)/2 − dz² is −0.10, with z along the axis of Vzz. These counts move charge from anions to cations, so they compare only between sites with like neighbours, and to about 0.03 electron. A positive imbalance makes Vzz more positive, but uneven p orbitals, which aren't counted, often outweigh it.", "The gradient at Pt1 and Pt2 is what is left of large parts that cancel.", "At Sc, Ga1 and Ga2, a coarser mesh of k-points may change the gradient by up to a quarter, or by 0.04 × 10²¹ V/m² where it is small.", "We haven't compared a gradient at Pt1 and Pt2 with measurement, so the known error doesn't cover it.", "Where the asymmetry is near 1, Vzz's sign and axis say little."]}, "run_times": {"this_property": ["r²SCAN single point with electric field gradients (10 atoms, 2,380 k-points): 84 s on 16 vCPUs (Intel Xeon).", "r²SCAN single point with electric field gradients on a coarser k-mesh as a check (10 atoms, 1,080 k-points): 3.1 min on 4 vCPUs (Intel Xeon).", "r²SCAN single point (10 atoms, 528 k-points): 21 s on 16 vCPUs (AMD EPYC).", "Together these used 41 vCPU-minutes."]}}